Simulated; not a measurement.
{"formula": "Ba4YCuW2O12", "space_group": "P4/mmm", "property": "band gap", "method": {"name": "HSE06, without phonons or spin–orbit coupling, but for the values that name the coupling", "program": "dft", "known_error": "In our tests on nine compounds of Cu with an early transition metal, HSE06 was usually too wide, by 0.3 eV on average, and in two such oxides of Ag it was within 0.25."}, "notes": ["Whether the gap is direct is left open, since the calculated cell is nearly 2 copies of a smaller one, whose bands it folds together.", "The change that spin–orbit coupling makes to the gap is from HSE06 made self-consistent with it.", "The remaining notes are on the crystal's structure and ground state.", "r²SCAN binds monovalent Cu in oxides too weakly against divalent Cu and the metal, by about 0.1 eV for each Cu atom in our test against measurement. So it makes Cu₂O unstable against CuO and Cu, though the real one is stable."], "structure": {"cell": {"a": 5.876, "c": 8.365}, "sites": [["Ba", "4i", 0, 0.5, 0.2659], ["Y", "1a", 0, 0, 0], ["Cu", "1d", 0.5, 0.5, 0.5], ["W", "1b", 0, 0, 0.5], ["W", "1c", 0.5, 0.5, 0], ["O", "2g", 0, 0, 0.2661], ["O", "2h", 0.5, 0.5, 0.2272], ["O", "4j", 0.2666, 0.2666, 0], ["O", "4k", 0.2304, 0.2304, 0.5]], "relaxed_in": "r²SCAN", "starting_structure": "a calculated one from the Materials Project"}, "values": {"band_gap_eV": 1.4, "gap_type": null, "least_direct_gap_eV": null, "band_gap_with_spin_orbit_eV": 1.37}, "ground_state": {"method": "r²SCAN", "program": "dft", "energy_above_hull_meV_per_atom": 39, "band_gap_eV": 0.14, "band_gap_with_spin_orbit_eV": 0.11, "magnetic_order": "none"}, "run_times": {"this_property": ["HSE06 single point with band energies, 2 runs (20 atoms, bands at 2 k-points): 11 s (18 k-points) and 37 s (64 k-points) on 16 vCPUs.", "HSE06+SOC single point with band energies (20 atoms, 18 k-points, bands at 2 k-points): 59 s on 32 vCPUs (AMD EPYC).", "Together these used 44 vCPU-minutes."]}}